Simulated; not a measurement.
{"formula": "HfAu3Al", "space_group": "Pm-3m", "property": "relaxed structure and formation energy", "method": {"name": "r²SCAN", "program": "our DFT code", "known_error": "On alloys and other crystals with few anions or none in our tests, it missed measured formation enthalpies by 0.05 eV per atom and volumes by 1.5% on average. Its competing phases and elements may have used any of our builds. Put on one zero, their energies agreed within 0.13 meV per atom in nine of ten, but about one magnetic run in fifty ended in another state."}, "notes": ["A learned potential took the relaxation's first steps, and DFT finished it. No distortion of lower symmetry was looked for, except any that an order of spins or orbitals brings, so the crystal may be unstable against one.", "The values with spin–orbit coupling rest on a further run, with no atom moved. All the others leave it out. In our tests on six compounds, our DFT code and VASP differed by 0.01 eV per atom on average in the coupling's effect on the formation energy.", "The hull is built from a list of measured and predicted phases of these elements, in the same method. Most of those were relaxed by a learned potential and then loosely by DFT, which in a few left the potential's cell as it was.", "In our tests the cohesive energies of 22 transition metals missed by 0.4 eV per atom on average, and a compound carries its elements' errors in proportion.", "The states at the Fermi level are averaged over about 0.1 eV.", "A label such as Au1 counts that element's sites, in the structure's order.", "The formation energy is relative to hcp Hf, fcc Au and fcc Al.", "Our list of phases has no other structure of this formula, so none was compared."], "values": {"formation_energy_eV_per_atom": -0.465, "energy_above_hull_meV_per_atom": 61, "cohesive_energy_eV_per_atom": 4.51, "band_gap_eV": 0.0, "states_at_fermi_level_per_eV_per_atom": 0.45, "unenhanced_sommerfeld_coefficient_mJ_per_K2_per_mol_of_atoms": 1.06, "density_g_per_cm3": 14.78, "volume_Å3_per_atom": 17.9, "magnetic_order": "none", "formation_energy_with_spin_orbit_eV_per_atom": -0.49, "band_gap_with_spin_orbit_eV": 0.0, "states_at_fermi_level_with_spin_orbit_per_eV_per_atom": 0.43, "dimensions_of_bonding": 3, "is_polar": false, "nearest_neighbours_Å": {"Au–Al": 2.72, "Hf–Au": 2.89, "Au–Au": 2.93}, "neighbours": {"Hf": "10 Au (8 at 2.89 and 2 at 3.23 Å) and 4 Al at 3.23 Å", "Au1": "8 Au at 3.05 Å and 6 Hf at 3.23 Å", "Au2": "3 Al at 2.72 Å, 3 Hf at 2.89 Å and 4 Au (3 at 2.93 and 1 at 3.05 Å)", "Al": "8 Au at 2.72 Å and 4 Hf at 3.23 Å [cuboctahedron]"}, "lowest_mixture_of_other_formulas": [{"formula": "HfAu3", "space_group": "Pmmn", "share_of_atoms": 0.4, "formation_energy_eV_per_atom": -0.505, "structure_is_from": "the Materials Project"}, {"formula": "AuAl2", "space_group": "Fm-3m", "share_of_atoms": 0.3, "formation_energy_eV_per_atom": -0.483, "structure_is_from": "the Materials Project"}, {"formula": "HfAu2", "space_group": "I4/mmm", "share_of_atoms": 0.3, "formation_energy_eV_per_atom": -0.596, "structure_is_from": "the Materials Project"}], "energy_above_that_mixture_meV_per_atom": 61}, "structure": {"cell": {"a": 6.451}, "sites": [["Hf", "3c", 0, 0.5, 0.5], ["Au", "1b", 0.5, 0.5, 0.5], ["Au", "8g", 0.2269, 0.2269, 0.2269], ["Al", "3d", 0.5, 0, 0]], "relaxed_in": "r²SCAN", "before_relaxation": {"source": "a calculated one from the Alexandria database", "space_group": "Pm-3m", "cell": {"a": 6.498}, "sites": [["Hf", "3c", 0, 0.5, 0.5], ["Au", "1b", 0.5, 0.5, 0.5], ["Au", "8g", 0.2286, 0.2286, 0.2286], ["Al", "3d", 0.5, 0, 0]]}}, "notes_on_the_results": {"notes": ["No lower state came from starting with parallel or opposed spins."]}, "run_times": {"relaxation_and_ground_state": ["The learned potential PET-MAD, first guess at the structure, which DFT may not use (15 atoms): 17 s on 4 vCPUs (AMD EPYC).", "Our DFT code, r²SCAN single point, 7 runs (15 atoms): from 12 s (128 k-points, light settings) to 28 s (128 k-points, spin-polarised, light settings) on 4 vCPUs (Intel Xeon), summing to 2.5 min.", "Our DFT code, r²SCAN single point, 2 runs (30 atoms, spin-polarised, light settings): 26 s (4×4×4 k-mesh) and 47 s (64 k-points) on 16 vCPUs (Intel Xeon).", "Our DFT code, r²SCAN relaxation (15 atoms, 128 k-points, 4 steps): 20 s on 4 vCPUs (Intel Xeon).", "Our DFT code, r²SCAN single point with band energies (15 atoms, 256 k-points, bands at 44 k-points): 13 s on 16 vCPUs (Intel Xeon).", "Our DFT code, r²SCAN single point with density of states (15 atoms, 5×5×5 k-mesh, 10×10×10 k-mesh for the density of states): 8 s on 16 vCPUs (Intel Xeon).", "Our DFT code, r²SCAN+SOC single point with density of states (15 atoms, 5×5×5 k-mesh, 10×10×10 k-mesh for the density of states): 34 s on 16 vCPUs (Intel Xeon).", "Together these used 47 vCPU-minutes."]}}